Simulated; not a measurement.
{"formula": "ZnV2O6", "space_group": "C2/m", "property": "shifts of the vibrations at Γ with pressure", "method": {"name": "harmonic modes at Γ, from force constants by perturbation theory in r²SCAN, in cells with 2% less and more volume, with the shape and atoms relaxed", "program": "The DFT code, with our own scripts for the modes and their slopes", "known_error": "In our tests on 14 insulators without moments, half of 62 measured slopes, all under 10 cm⁻¹ per GPa, were met within 0.4, and nine in ten within 1.1."}, "notes": ["A Grüneisen parameter is −d ln ν/d ln V, and a slope is that times the frequency over the bulk modulus, both at zero pressure and 0 K.", "In our tests, two codes' Grüneisen parameters differed by up to 0.15 for lines above 170 cm⁻¹, and mostly by up to 0.4 for those from 90 to 150, and none under 90 was compared. For a line near 90 cm⁻¹ that pressure softens fast, they were −5.9 and −4.4.", "Polar modes are taken at their transverse frequencies.", "The cell's angles change too, so the axes' changes needn't add up to the volume's.", "The remaining notes are on the crystal's structure and ground state.", "A measured crystal that otherwise matches it is reported with a distortion to a lower symmetry, which the calculated one lacks.", "In our tests on thirteen oxides of pentavalent V, the gap in r²SCAN was from 13% narrower than the measured one to 30% wider, and more often wider."], "structure": {"cell": {"a": 9.265, "b": 3.478, "c": 6.632, "beta": 110.34}, "sites": [["Zn", "2a", 0, 0, 0], ["V", "4i", 0.1958, 0, 0.6607], ["O", "4i", 0.0379, 0, 0.7276], ["O", "4i", 0.3059, 0, 0.4325], ["O", "4i", 0.3458, 0, 0.8888]], "relaxed_in": "r²SCAN", "starting_structure": "a calculated one from the Materials Project"}, "values": {"highest_mode_slope_cm-1_per_GPa": -12.0, "highest_mode_gruneisen_parameter": -0.39, "least_gruneisen_parameter_of_modes_from_50_cm-1": null, "modes": [{"frequency_cm-1": 74, "symmetry": "Au", "allowed_in": "infrared", "gruneisen_parameter": 2.2, "slope_cm-1_per_GPa": 5.1, "kinetic_energy_and_motion": "Zn 75%, V 15%"}, {"frequency_cm-1": 130, "symmetry": "Bu", "allowed_in": "infrared", "gruneisen_parameter": -0.4, "slope_cm-1_per_GPa": -1.6, "kinetic_energy_and_motion": "Zn 73%, O 20%"}, {"frequency_cm-1": 150, "symmetry": "Ag", "allowed_in": "Raman", "gruneisen_parameter": null, "slope_cm-1_per_GPa": null, "kinetic_energy_and_motion": "V 54%, O 46%"}, {"frequency_cm-1": 173, "symmetry": "Bg", "allowed_in": "Raman", "gruneisen_parameter": 0.03, "slope_cm-1_per_GPa": 0.2, "kinetic_energy_and_motion": "V 70%, O 30%"}, {"frequency_cm-1": 180, "symmetry": "Bu", "allowed_in": "infrared", "gruneisen_parameter": 0.71, "slope_cm-1_per_GPa": 4.1, "kinetic_energy_and_motion": "O 51%, Zn 38%"}, {"frequency_cm-1": 216, "symmetry": "Ag", "allowed_in": "Raman", "gruneisen_parameter": 1.87, "slope_cm-1_per_GPa": 13.0, "kinetic_energy_and_motion": "O 79%, V 21%"}, {"frequency_cm-1": 271, "symmetry": "Bg", "allowed_in": "Raman", "gruneisen_parameter": 0.61, "slope_cm-1_per_GPa": 5.3, "kinetic_energy_and_motion": "O 100%"}, {"frequency_cm-1": 284, "symmetry": "Bu", "allowed_in": "infrared", "gruneisen_parameter": 0.05, "slope_cm-1_per_GPa": 0.5, "kinetic_energy_and_motion": "O 81%"}, {"frequency_cm-1": 286, "symmetry": "Au", "allowed_in": "infrared", "gruneisen_parameter": 0.57, "slope_cm-1_per_GPa": 5.2, "kinetic_energy_and_motion": "O 70%, V 30%"}, {"frequency_cm-1": 293, "symmetry": "Ag", "allowed_in": "Raman", "gruneisen_parameter": 0.52, "slope_cm-1_per_GPa": 4.9, "kinetic_energy_and_motion": "O 78%, V 22%"}, {"frequency_cm-1": 304, "symmetry": "Bg", "allowed_in": "Raman", "gruneisen_parameter": -0.01, "slope_cm-1_per_GPa": -0.1, "kinetic_energy_and_motion": "O 74%, V 26%"}, {"frequency_cm-1": 314, "symmetry": "Au", "allowed_in": "infrared", "gruneisen_parameter": 0.55, "slope_cm-1_per_GPa": 5.6, "kinetic_energy_and_motion": "O 98%"}, {"frequency_cm-1": 348, "symmetry": "Ag", "allowed_in": "Raman", "gruneisen_parameter": 1.05, "slope_cm-1_per_GPa": 11.7, "kinetic_energy_and_motion": "O 69%, V 31%"}, {"frequency_cm-1": 374, "symmetry": "Bu", "allowed_in": "infrared", "gruneisen_parameter": -0.73, "slope_cm-1_per_GPa": -8.8, "kinetic_energy_and_motion": "O 65%, V 25%"}, {"frequency_cm-1": 395, "symmetry": "Bu", "allowed_in": "infrared", "gruneisen_parameter": 0.63, "slope_cm-1_per_GPa": 8.0, "kinetic_energy_and_motion": "O 83%, Zn 16%"}, {"frequency_cm-1": 435, "symmetry": "Ag", "allowed_in": "Raman", "gruneisen_parameter": 0.48, "slope_cm-1_per_GPa": 6.8, "kinetic_energy_and_motion": "O 84%, V 16%"}, {"frequency_cm-1": 523, "symmetry": "Au", "allowed_in": "infrared", "gruneisen_parameter": -0.14, "slope_cm-1_per_GPa": -2.3, "kinetic_energy_and_motion": "O 85%; stretches V–O"}, {"frequency_cm-1": 523, "symmetry": "Ag", "allowed_in": "Raman", "gruneisen_parameter": -0.3, "slope_cm-1_per_GPa": -5.1, "kinetic_energy_and_motion": "O 93%"}, {"frequency_cm-1": 535, "symmetry": "Bu", "allowed_in": "infrared", "gruneisen_parameter": -0.66, "slope_cm-1_per_GPa": -11.3, "kinetic_energy_and_motion": "O 70%, V 28%"}, {"frequency_cm-1": 732, "symmetry": "Bg", "allowed_in": "Raman", "gruneisen_parameter": -0.43, "slope_cm-1_per_GPa": -10.1, "kinetic_energy_and_motion": "O 96%; stretches V–O"}, {"frequency_cm-1": 806, "symmetry": "Ag", "allowed_in": "Raman", "gruneisen_parameter": -0.21, "slope_cm-1_per_GPa": -5.4, "kinetic_energy_and_motion": "O 68%, V 32%; stretches V–O"}, {"frequency_cm-1": 824, "symmetry": "Bu", "allowed_in": "infrared", "gruneisen_parameter": -0.61, "slope_cm-1_per_GPa": -16.1, "kinetic_energy_and_motion": "O 72%, V 28%; stretches V–O"}, {"frequency_cm-1": 881, "symmetry": "Bu", "allowed_in": "infrared", "gruneisen_parameter": -0.32, "slope_cm-1_per_GPa": -8.9, "kinetic_energy_and_motion": "O 86%; stretches V–O"}, {"frequency_cm-1": 950, "symmetry": "Ag", "allowed_in": "Raman", "gruneisen_parameter": -0.39, "slope_cm-1_per_GPa": -12.0, "kinetic_energy_and_motion": "O 83%, V 17%; stretches V–O"}], "bulk_modulus_GPa": 31, "percent_change_of_axes_for_1_percent_of_volume": {"a": 0.18, "b": 0.01, "c": 0.43}}, "measured": ["Measured: bulk modulus 129 GPa (monoclinic ambient phase, 300 K, high-pressure synchrotron powder XRD)."], "ground_state": {"method": "r²SCAN", "program": "dft", "energy_above_hull_meV_per_atom": 4, "magnetic_order": "none"}, "notes_on_the_results": {"notes": ["The line at 150 cm⁻¹ moves too unevenly on the two sides to have a single slope. Squeezing and stretching give Grüneisen parameters of 4.29 and 2.21. Any other figure for such a line is the mean of the two sides', and counts as no value.", "A separate calculation of its harmonic spectrum, by frozen waves, found no imaginary mode at its own wavevectors."]}, "run_times": {"this_property": ["r²SCAN relaxation in a fixed cell, 9 runs (9 atoms, 480 k-points): from 7 s (1 step) to 20 s (6 steps) on 16 vCPUs (AMD EPYC), summing to 1.9 min.", "r²SCAN DFPT Γ-point phonons with their ground state, 3 runs (9 atoms, 144 k-points): 11 to 14 s each on 16 vCPUs (AMD EPYC), summing to 38 s.", "Together these used 40 vCPU-minutes."]}}